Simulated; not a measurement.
{"formula": "NiCo2Mn3(PO4)6", "space_group": "P1", "property": "refractive index and optical absorption", "method": {"name": "r²SCAN+U by independent particles, moved to HSE06's gap, without excitons, local fields, phonons or spin–orbit coupling", "program": "dft", "known_error": "We have no test on magnets, and in our tests on 54 other crystals with direct gaps over 1.2 eV, it missed the refractive index measured below the gap by 3% on average."}, "notes": ["In a magnet one shift for all transitions is crude, and those within an ion's own shell, which colour many such crystals, are missing.", "The onsets share the error of HSE06's gap. In our tests on 44 magnetic insulators of 3d metals, HSE06 missed the measured gap, mostly an edge of absorption, by 0.7 eV on average, and was usually too wide.", "Coordinates of k are in the reciprocal axes of the conventional cell.", "The remaining notes are on the crystal's structure and ground state.", "In our tests on oxides, the gap in r²SCAN with a U missed measured ones by 0.5 eV on average, and was about as often too wide as too narrow.", "r²SCAN+U can choose the wrong magnetic order, or give one to a crystal that really has none.", "With a U, an order of the d orbitals can distort a crystal far more than it really does."], "caution": "Some of these results are doubtful; see the notes after them.", "values": {"refractive_index_at_long_wavelengths": 2.04, "electronic_permittivity": 4.14, "refractive_index_at_589_nm": 2.25, "refractive_index_at_589_nm_by_polarisation": {"at 57° from b": 2.21, "at 57° from a": 2.22, "at 35° from b": 2.32}, "birefringence_at_long_wavelengths": 0.044, "birefringence_at_589_nm": 0.112, "abbe_number": null, "onset_of_direct_absorption_at_1_per_μm_eV": 2.2, "onset_above_band_gap_eV": 0.51, "onset_of_direct_absorption_at_10_per_μm_eV": 2.68, "direct_absorption_at_589_nm_per_μm": 0.81, "efficiency_of_an_ideal_solar_cell_0.5_μm_thick_by_direct_absorption_percent": 19.8}, "structure": {"cell": {"a": 8.328, "b": 8.332, "c": 8.332, "alpha": 60.5, "beta": 60.6, "gamma": 60.58}, "sites": [["Ni", "1a", 0, 0, 0], ["Co", "1a", 0.1379, 0.1398, 0.1355], ["Co", "1a", 0.6371, 0.6392, 0.6367], ["Mn", "1a", 0.2806, 0.2815, 0.2794], ["Mn", "1a", 0.4971, 0.4972, 0.4962], ["Mn", "1a", 0.7818, 0.7815, 0.7805], ["P", "1a", 0.1012, 0.6757, 0.3934], ["P", "1a", 0.1819, 0.5994, 0.8909], ["P", "1a", 0.3941, 0.1016, 0.6756], ["P", "1a", 0.598, 0.8924, 0.18], ["P", "1a", 0.6764, 0.3942, 0.101], ["P", "1a", 0.8922, 0.1817, 0.5971], ["O", "1a", 0.0143, 0.634, 0.835], ["O", "1a", 0.0626, 0.1892, 0.3971], ["O", "1a", 0.1019, 0.8696, 0.2319], ["O", "1a", 0.1309, 0.5149, 0.3318], ["O", "1a", 0.1654, 0.7581, 0.9371], ["O", "1a", 0.1889, 0.3999, 0.0617], ["O", "1a", 0.2326, 0.1011, 0.8699], ["O", "1a", 0.2504, 0.6146, 0.4846], ["O", "1a", 0.3325, 0.133, 0.5139], ["O", "1a", 0.3878, 0.5585, 0.73], ["O", "1a", 0.3989, 0.064, 0.186], ["O", "1a", 0.4845, 0.2503, 0.6175], ["O", "1a", 0.5148, 0.3334, 0.131], ["O", "1a", 0.5555, 0.7321, 0.3859], ["O", "1a", 0.5571, 0.8958, 0.6955], ["O", "1a", 0.6174, 0.4839, 0.2504], ["O", "1a", 0.6331, 0.8369, 0.0121], ["O", "1a", 0.6974, 0.5573, 0.8957], ["O", "1a", 0.7317, 0.3882, 0.5562], ["O", "1a", 0.7569, 0.9381, 0.1641], ["O", "1a", 0.8362, 0.0142, 0.6314], ["O", "1a", 0.87, 0.2316, 0.1022], ["O", "1a", 0.8959, 0.6953, 0.557], ["O", "1a", 0.9392, 0.1638, 0.756]], "relaxed_in": "r²SCAN+U (U = 2.4 eV on Ni, 2.3 eV on Co and 1.7 eV on Mn)", "starting_structure": "a calculated one from the Alexandria database"}, "ground_state": {"method": "r²SCAN+U", "program": "dft", "energy_above_hull_meV_per_atom": 38, "magnetic_order": "ferrimagnetic", "kind_of_order_is_decided_in_this_method": false}, "notes_on_the_results": {"notes": ["Every transition is moved up by 0.81 eV, which makes the least direct gap 1.69 eV, as in HSE06. That is also its band gap.", "The transition across r²SCAN+U's least direct gap, at the zone-boundary point k = (0, 0.5, 0.5), is forbidden or nearly so: its Kane energy 2|p|²/m is under 0.01 eV. No transition at that point up to 3.0 eV higher has a mean Kane energy of 1 eV.", "Direct absorption that is under 1 per μm, but can still matter in a thick piece, begins at the least direct gap of 1.69 eV.", "Some polarisation reaches 1 per μm at 2.04 eV, and at 2.22 eV all of them do, a spread of 0.19 eV. The first polarisation lies at 56° from a and the last at 58° from c, 85° apart. In between, the strongest absorption falls back to 0.78 per μm, at 2.17 eV.", "Up to 9 eV, the mean ε₂, smoothed by 0.1 eV, has peaks of 3.0 at 2.8 eV and 3.1 at 4.2 eV.", "Light of 589 nm lies above the direct gap, so the index there is the real part of a complex one, which we haven't tested and which can change fast with the wavelength. The mean index rises by 0.2486 from 656 to 486 nm, for an Abbe number of 5.0, which doesn't count, since the crystal absorbs at or near those wavelengths.", "Sunlight (AM1.5G) offers 22.9 mA/cm² above the band gap of 1.69 eV, of which a film 500 nm thick on a mirror, with no reflection at its front, absorbs 15.7. With only the radiative loss of a perfect absorber with that gap, a film's efficiency would be 19.8%.", "The remaining notes are on the crystal's structure and ground state.", "The crystal's structure is within 0.1 Å of space group R3.", "The crystal's relaxation began in space group R3 with 36 atoms in the primitive cell, and didn't keep that symmetry.", "The magnetic order is undecided, since the lowest states are too close to rank with confidence.", "The gap depends on the order: in r²SCAN+U and on the same k-points, another state, with opposed spins and no net moment, has a gap that is 0.31 eV wider."]}, "run_times": {"this_property": ["HSE06 single point with band energies (36 atoms, 3×3×3 k-mesh, bands at 11 k-points, spin-polarised): 7.5 min on 16 vCPUs (AMD EPYC).", "r²SCAN+U single point with independent-particle optics (36 atoms, 120 k-points, 60-point k-mesh for the optics, 264 bands, k·p interpolation between the k-points, spin-polarised): 4.5 min on 16 vCPUs (AMD EPYC).", "r²SCAN+U single point with independent-particle optics (36 atoms, 120 k-points, 1 k-point for the optics, 75 empty bands, spin-polarised): 14 min on 16 vCPUs (Intel Xeon).", "Together these used 7.0 vCPU-hours."]}}